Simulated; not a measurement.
{"formula": "Sr2RhPdN", "space_group": "P4/mmm", "property": "electric field gradients and quadrupole couplings", "method": {"name": "r²SCAN", "program": "dft", "known_error": "In our tests on 74 crystals, 83 quadrupole couplings of various elements lay typically 10% from the measured ones, and within 25% four times in five, though small ones can be far off."}, "notes": ["The gradients are for atoms at rest. Vzz is the tensor's principal value of largest size. A coupling is the size of eQVzz/h, for the isotope's tabulated quadrupole moment Q (Stone, IAEA, INDC(NDS)-0833, 2021)."], "caution": "Some of these results are doubtful; see the notes after them.", "values": {"sites": {"Sr": {"Vzz_1e21_V_per_m2": -8.35, "asymmetry": 0.01, "isotope": "87Sr", "quadrupole_coupling_size_MHz": 61.6, "highest_NQR_line_MHz": 10.3}, "Rh": {"Vzz_1e21_V_per_m2": -17.1, "asymmetry": 0.0}, "Pd": {"Vzz_1e21_V_per_m2": null}, "N": {"Vzz_1e21_V_per_m2": -4.54, "asymmetry": 0.0, "Vzz_axis": "along c (towards a neighbouring Rh)", "isotope": "14N", "quadrupole_coupling_size_MHz": 2.24, "highest_NQR_line_MHz": 1.68}}}, "structure": {"cell": {"a": 5.369, "c": 3.745}, "sites": [["Sr", "2e", 0, 0.5, 0.5], ["Rh", "1a", 0, 0, 0], ["Pd", "1c", 0.5, 0.5, 0], ["N", "1b", 0, 0, 0.5]], "relaxed_in": "r²SCAN", "starting_structure": "a calculated one from the Alexandria database"}, "ground_state": {"method": "r²SCAN", "program": "dft", "energy_above_hull_meV_per_atom": 37, "magnetic_order": "none"}, "notes_on_the_results": {"notes": ["In 10²¹ V/m², Vzz comes out as +0.1 (asymmetry 0.00) at Pd. That isn't given as a value, since it's what is left of large parts that cancel, on which our codes have disagreed.", "By Löwdin's projections, N's p orbital along the axis of Vzz holds 1.45 electrons, and the two across it 1.32 each on average. These counts move charge from anions to cations, so they compare only between sites with like neighbours, and to about 0.03 electron. In our tests an imbalance of under 0.2 electron followed the gradient poorly.", "At Sr and Rh, a coarser mesh of k-points may change the gradient by up to a quarter, or by 0.04 × 10²¹ V/m² where it is small."]}, "run_times": {"this_property": ["r²SCAN single point with electric field gradients, 2 runs (5 atoms): 18 s (1,764 k-points) and 29 s (3,630 k-points) on 4 vCPUs (AMD EPYC).", "r²SCAN single point (5 atoms, 784 k-points): 12 s on 4 vCPUs (AMD EPYC).", "Together these used 3.9 vCPU-minutes."]}}